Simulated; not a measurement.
{"formula": "Cu2ZnGeSe4", "space_group": "I-42m", "property": "point defect", "of": {"defect": "Zn vacancy"}, "method": {"name": "HSE06 supercell at one k-point, with the atoms relaxed from where r²SCAN left them after a search in PBEsol, and corrected for its size, with r²SCAN's changes of energy in a larger supercell of 128 atoms", "program": "VASP 6.6.1, with our DFT code for the band gap and the permittivities, our DFT code for the step to the valence-band top and the gap's change on relaxing, and pydefect 0.10.1 for the correction", "known_error": "This sort of defect wasn't checked systematically, but donors' levels deeper than 0.1 eV were 0.3 eV from measured ones on average, and anion vacancies' 0.5 eV; those tests had no larger supercell, no relaxation in the hybrid and no host whose gap r²SCAN closes. Any check of this hybrid's levels against measurement, here or in the notes, used r²SCAN's step from the supercell's highest filled level to the valence-band top. None was repeated with the hybrid's own step, which is used here. That step is calculated in our DFT code, and is taken to be the same in VASP."}, "notes": ["Charges from +2 to −2 were calculated, in a supercell of 48 atoms whose images lie 10.4 Å apart. There, at one mean-value k-point, away from Γ, VASP relaxed 18 defect structures with PBEsol, and then, with r²SCAN, the best at each charge that the defect held. A relaxation stops, often at its first step in the second functional, once it is predicted to gain under 4 meV more in the first or 8 meV in the second, and that gain is counted. One that runs out of steps may have up to 50 meV left. The size correction (after Kumagai and Oba) uses a static permittivity of 12.8 to 13.3 by axis, from our DFT code's perturbation theory with r²SCAN. That functional gives this crystal a direct gap of only 0.09 eV, so the permittivity is a rough one, from a coarse k-mesh that avoids the points of high symmetry.", "At a charge of 0 or above, the vacancy's holes can bond the anions around it in many ways. So further starting structures brought those anions together, or moved one towards the empty site. The most promising new structures, if any, were also relaxed in r²SCAN, and count where it finds them clearly lower. A still lower one isn't ruled out.", "The remaining notes are on the crystal's structure and ground state.", "Another structure of this formula, one from our own calculations in space group I-4, lies 5 meV per atom below the crystal.", "r²SCAN puts Cu's and Ag's filled d levels too high, so such a compound's gap is typically 0.6 to 1.1 eV too narrow, and can close."], "caution": "Some of these results are doubtful; see the notes after them.", "structure": {"cell": {"a": 5.58, "c": 11.187}, "sites": [["Cu", "4d", 0, 0.5, 0.25], ["Zn", "2a", 0, 0, 0], ["Ge", "2b", 0, 0, 0.5], ["Se", "8i", 0.2451, 0.2451, 0.3709]], "relaxed_in": "r²SCAN", "starting_structure": "a calculated one from the Materials Project"}, "values": {"host_band_gap_eV": 0.92, "stable_charges": [0, -1, -2], "further_charges_may_be_stable": true, "transition_levels": [{"charges": "0/-1", "above_valence_band_eV": null, "below_conduction_band_eV": null}, {"charges": "-1/-2", "above_valence_band_eV": null, "below_conduction_band_eV": null}]}, "ground_state": {"method": "r²SCAN", "program": "our DFT code", "energy_above_hull_meV_per_atom": 8, "magnetic_order": "none"}, "notes_on_the_results": {"notes": ["VASP then relaxed the perfect cell and three of the defect's structures in HSE06, on the same lattice. The perfect cell's atoms moved by up to 0.04 Å, which gained 0.13 eV, and the defect's structures were given the same moves beforehand. The valence-band top is the perfect cell's highest level, moved by HSE06's own step from its k-point to the true top. The gap of 0.92 eV is HSE06's by our DFT code on r²SCAN's structure, plus the 0.12 eV by which relaxing widened it in the crystal's own cell. The step from the perfect cell's highest filled level to the valence-band top is 0.37 eV, by two HSE06 runs in our DFT code: the relaxed perfect supercell at its one k-point, and the crystal's own cell on a k-mesh, with its atoms given that part of the supercell's moves which keeps the crystal's symmetry. Having only one k-point shifts that level, usually downwards through the exact exchange, and counting the step from it cancels that error.", "A carrier is widely spread in the hybrid. In so small a cell its exchange with itself and the size correction then make its level too deep, so that isn't settled. In our tests such acceptors came out 0.15 to 0.35 eV deeper than measured.", "With r²SCAN, VASP also relaxed the states that are stable or nearly so in a larger supercell, of 128 atoms whose images lie 15.8 Å apart, and corrected them likewise. That changed their energies by −0.35 eV at 0, −0.14 eV at −1 and −0.05 eV at −2. HSE06 wasn't run in that cell, and its energies at those charges are given the same changes.", "As the Fermi level rises through the gap, the defect's charge goes from 0 to −1, then −2. (0/−1) isn't settled, and came out 0.12 eV above the valence-band top and 0.80 eV below the conduction-band bottom. No positive state was found to be stable in the gap.", "At a charge of −2, its 4 nearest Se (at first 2.48 Å away) move about 0.1 Å inwards. At a charge of −1, with one unpaired electron and 71% of the atoms' spin on four Cu and four Se, its 4 nearest Se (at first 2.48 Å away) move about 0.1 Å inwards. At a charge of 0, its 4 nearest Se (at first 2.48 Å away) move about 0.15 Å inwards.", "The defect's own relaxation in HSE06 gained 0.01 eV at 0, 0.01 eV at −1 and 0.01 eV at −2. At a charge of 0 a carrier has a wide orbital, which in so small a cell gains up to 0.13 eV too much by exchange with itself, so it may be bound that much less.", "The study in r²SCAN has these doubts, which the hybrid hasn't tested. With the Fermi level at the conduction-band bottom, Cu on Zn's site and a distant vacancy of Cu together cost 0.5 eV less, so there this vacancy may turn into such a pair.", "Separate calculations, on this crystal or similar ones, suggest that, at a charge of 0 or −1, the vacancy may have a lower structure than this search found, in which an atom of another element has left its own site for the empty one. So the values that this is estimated to change most aren't given, and others may be off by some tenths of an eV. The other values and notes are for the structures that were found, which may persist behind a barrier that wasn't calculated."]}, "run_times": {"this_property": ["Our DFT code, r²SCAN single point (8 atoms, 75 k-points): 7 s on 4 vCPUs (AMD EPYC).", "Our DFT code, HSE06 single point with band energies, 2 runs (8 atoms, 5×5×5 k-mesh): 74 s (bands at 2 k-points) and 80 s (bands at 3 k-points) on 16 vCPUs (AMD EPYC).", "Our DFT code, HSE06 single point (8 atoms, 5×5×5 k-mesh): 39 s on 16 vCPUs (AMD EPYC).", "Our DFT code, r²SCAN single point with band energies (8 atoms, 147 k-points, bands at 4 k-points): 9 s on 4 vCPUs (AMD EPYC).", "Our DFT code, r²SCAN DFPT permittivity and Born charges with their ground state (8 atoms, 75 k-points): 11 min on 4 vCPUs (AMD EPYC).", "Our DFT code, r²SCAN DFPT Γ-point phonons with their ground state (8 atoms, 75 k-points): 12 min on 16 vCPUs (AMD EPYC).", "pydefect, finite-size charge corrections, 20 runs: 1 to 3 s each on 4 vCPUs, summing to 47 s.", "Our DFT code, HSE06 single point of the perfect supercell for the step to the valence-band top (48 atoms, 1 k-point): 35 s on 16 vCPUs (Intel Xeon).", "Our DFT code, HSE06 single point with band edges, on the relaxed atoms, for the step to the valence-band top (8 atoms, 125 k-points): 43 s on 16 vCPUs (Intel Xeon).", "Our DFT code, HSE06 single point with band edges for the step to the valence-band top (8 atoms, 125 k-points): 14 s on 16 vCPUs (Intel Xeon).", "Its runs, timed or not, include those on the perfect crystal, and the semilocal search for the defect's structures."]}}